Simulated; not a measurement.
{"material": "amorphous In₈₈Ga₆Si₆ oxide", "nominal_atomic_percent": {"Ga": 2.37, "In": 34.78, "O": 60.47, "Si": 2.37}, "how_its_cells_were_made": "The learned potential PET-MAD-S 1.6 cooled 6 melts of about 100 atoms (starting temperature 3100 to 3500 K) at 68 to 220 K/ps, with its pressure corrected to DFT's, to 45% of their starting temperature, and then to 300 K in a few ps. VASP, in r²SCAN+rVV10 without spin, then relaxed each glass's atoms and volume at 0 K. Springs kept the hot anions from pairing. So fast a quench leaves more disorder than a real glass has, and the composition may really crystallise or unmix.", "cells": 6, "density": {"method": "The volume that VASP's r²SCAN+rVV10 gave after the learned potential's quench.", "known_error": "It was 4% from the measured density (root mean square) in 45 oxide glasses and dense films.", "g_per_cm3": 6.54}, "thermal_conductivity": {"method": "Calculated by the harmonic theory of Allen and Feldman, in r²SCAN+rVV10 without spin, by our plane-wave PAW DFT code. That relaxed each cell's atoms again at its volume, to 0.003 eV/Å, and found its force constants by perturbation theory, at 500 eV and Γ. They were interpolated to 4×4×4 wavevectors, with the long-ranged forces of the Born charges. A mode's diffusivity sums its couplings to the others by the heat flux, and we gave that sum's delta function a Gaussian's standard deviation of 0.99 to 1 meV, which is four spacings of the lower half of the modes. The modes have Bose–Einstein statistics, and the structure is frozen at every temperature. Anharmonicity, the long free paths of sound waves, any electrons' heat and a film's interfaces are left out.", "known_error": "It usually reads low, and it failed its check on films. For about 55 bulk oxide glasses at room temperature, it gave a median 0.8 of the measured value, and 0.65 to 1.1 for eight in ten. About a quarter of those were measured as diffusivities, which we multiplied by our own heat capacities. For 19 oxide and nitride films the median was 0.8 too, but that range was 0.5 to 1.6, and it predicted the changes between one laboratory's films no better than assuming none. In–Zn and In–Ga–Zn oxides read 0.45 to 0.75, and no oxide of Hf or Zr could be checked. Other temperatures are nearly unchecked, and the cold values can be much lower still, as Si₃N₄'s was at 100 K.", "numerical_tests": "In tests on three to fourteen oxide cells each, other k-points, a higher cutoff or HSE06 moved the value at 300 K by under 2%. Twice the atoms moved Al₂O₃'s by 2%, and SiO₂'s by −1 ± 8%. VASP's force constants, with our own sum, agreed within 3% in two cells.", "cautions": ["Some of these results are doubtful; see the notes after them."], "at_300_k_w_per_m_k": 0.762, "its_standard_error_over_the_cells": 0.01, "by_cell_at_300_k_w_per_m_k": {"1": 0.73, "2": 0.774, "3": 0.796, "4": 0.738, "5": 0.774, "6": 0.763}, "thermal_diffusivity_at_300_k_mm2_per_s": 0.312, "by_temperature_w_per_m_k": {"100 K": 0.438, "150 K": 0.57, "200 K": 0.66, "250 K": 0.721, "300 K": 0.762, "400 K": 0.812, "500 K": 0.838, "600 K": 0.853}, "notes_on_the_results": {"cautions": ["In cell 5, the Bragg reflections are near or over our limit for a glass, so there may be some crystalline order.", "In cell 3, some interpolated modes away from Γ are imaginary, and are left out."]}}, "minimum_thermal_conductivity": {"method": "Cahill and Pohl's formula, for comparison, with the speeds of sound from Voigt's averages of VASP's r²SCAN+rVV10 elastic constants. For those a learned potential proposed how the ions follow a strain.", "known_error": "For about 75 oxides and nitrides, the value at 300 K was a median 1.0 times the measured one, and 0.7 to 1.6 for eight in ten. Such cells' Young's moduli average about a fifth under the measured ones, so the speeds are probably a tenth low.", "longitudinal_and_transverse_speeds_km_per_s": [4.9, 2.48], "at_300_k_w_per_m_k": 0.88, "at_high_temperature_w_per_m_k": 0.98}, "thermodynamics": {"method": "Our harmonic sums over the same r²SCAN+rVV10 modes of our DFT code, at constant volume.", "known_error": "They weren't checked against measurements. They leave out anharmonicity, expansion, the glass transition and the configurational entropy.", "heat_capacity_j_per_g_k": {"100 K": 0.17, "150 K": 0.245, "200 K": 0.302, "250 K": 0.344, "300 K": 0.374, "400 K": 0.412, "500 K": 0.433, "600 K": 0.446}, "vibrational_entropy_at_300_k_j_per_k_and_mole_of_atoms": 21.9, "zero_point_energy_mev_per_atom": 63.2}, "vibrations": {"method": "Our sums over the same harmonic r²SCAN+rVV10 modes and Allen–Feldman diffusivities of our DFT code, with the cells pooled. A participation ratio is 1 where all atoms share a mode's energy equally.", "known_error": "They weren't checked against measurements. In four cells of various glasses, VASP's wavenumbers agreed within about 5 cm⁻¹ (root mean square). So small a cell describes the lowest band poorly, and overstates a localised mode's participation ratio.", "columns": ["per cent of the modes", "their mean diffusivity in mm²/s", "per cent of the conductivity at 300 K", "their mean participation ratio at Γ", "per cent of the infrared intensity at Γ, by the Born charges of every cell"], "by_wavenumber_per_cm": {"0 to 100": [11.7, 0.527, 25.1, 0.27, 1.6], "100 to 200": [21.9, 0.393, 33.9, 0.34, 6.3], "200 to 300": [15.3, 0.231, 13.0, 0.34, 14.3], "300 to 400": [13.0, 0.228, 9.6, 0.26, 23.7], "400 to 500": [13.6, 0.268, 10.3, 0.27, 26.8], "500 to 600": [12.3, 0.213, 6.3, 0.24, 11.4], "600 to 700": [8.1, 0.102, 1.7, 0.12, 5.4], "700 to 800": [1.2, 0.019, 0.0, 0.02, 1.8], "800 to 900": [1.5, 0.022, 0.0, 0.04, 3.3], "900 to 1000": [1.2, 0.035, 0.0, 0.04, 4.2], "1000 to 1100": [0.3, 0.02, 0.0, 0.02, 1.0]}}, "dielectric_response": {"method": "Perturbation theory in r²SCAN+rVV10 by our DFT code, on a shifted 2×2×2 mesh, with the ions' part from the harmonic modes at Γ. One soft mode can dominate that part in a cell, so these are medians over every cell.", "known_error": "These weren't themselves checked against measurements. In 356 oxide cells both constants were a median 2% above those of a method in VASP, whose static constant erred by about 25% against measured oxides. That one was 1.6 to 1.8 times too high for five of nine films with much La or Zr, and only 0.4 to 0.6 of the four highest measured constants, those of Nb₂O₅, SrTa₂O₆, LaLuO₃ and a bismuth borate.", "electronic_dielectric_constant": 4.3, "static_dielectric_constant": 15.0, "mean_born_charges_e": {"Ga": 3.0, "In": 3.25, "O": -2.11, "Si": 3.31}}, "notes_on_the_results": {"remarks": ["1 of the 6 melts showed Bragg peaks at first, and ended amorphous only when cooled again, faster."]}, "run_times": ["r²SCAN+rVV10 relaxation, perturbation theory with a field and Allen–Feldman sums in our DFT code, 6 runs (99 to 101 atoms): 656 to 796 s each on 16 vCPUs (AMD EPYC)."]}